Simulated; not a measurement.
{"series": "The residual resistivity of amorphous Mo–Si–O with about 25 at.% O", "what_changes": "the share of Si, in place of Mo", "about": "These values are gathered from the members' own records, and the series may have further members that aren't given here. A pair of members is compared in the methods that have both. The methods disagree on it if two put it in opposite orders, each by more than any stated margin, and it's otherwise too close to tell if one is within that margin. Signs are counted likewise. A percentage is null where the mean size is within the margin. Agreement between methods doesn't show that they're right.", "quantities": [{"quantity": "the residual resistivity, in µΩ·cm", "methods_and_checks": ["The Kubo–Greenwood formula on plane-wave DFT in VASP, with our own extrapolation from an added scattering rate η to none, in three glasses of about 140 atoms that a learned potential quenched, with their atoms at rest after relaxations by a learned potential and then PBEsol. The cells' scatter leaves a value unsure by several per cent or more, in all the methods alike, so close members' order is unsure. We haven't tested the size of the glass's cell, or the speed of its quench. This method missed its lab check on glasses. r²SCAN (or PBEsol, for one with moments) was off by a factor of 1.5 on average, where our limit for passing is 1.35, against the measured resistivities of 14 amorphous alloys of transition metals with Si, Al or N. It was too low for 12 of them, and sevenfold too low for the richest in Si. It also put two of Ti with Si in the wrong order, among three pairs that differ only in composition. All were of two elements, only one had N, and none had Cu, Ru, Rh, Ir, B, C, O or two transition metals."], "members": [{"member": "15.0 at.% Si", "r²SCAN": 243.0, "PBEsol": 225.0, "LDA": 223.0}, {"member": "30.0 at.% Si", "note": "Its elements have begun to part, on the scale of the whole cell, so the value may depend on the cell's size.", "r²SCAN": 297.0, "PBEsol": 278.0, "LDA": 275.0}, {"member": "45.0 at.% Si", "note": "Above about 300 µΩ·cm, localisation and the functionals' too small gaps matter, so the true value may be far higher. In our lab check, glasses with 65% of Si or more came out too low, by up to sevenfold. Its elements have begun to part, on the scale of the whole cell, so the value may depend on the cell's size.", "r²SCAN": 474.0, "PBEsol": 437.0, "LDA": 434.0}], "agreement": {"margin": 10.0, "all methods": {"on_each_member's_sign": {"agree": 3, "disagree": 0}, "on_each_pair's_order": {"agree": 3, "disagree": 0}}, "PBEsol against r²SCAN": {"on_each_member's_sign": {"agree": 3, "disagree": 0}, "on_each_pair's_order": {"agree": 3, "disagree": 0}, "mean_difference": -24.7, "mean_absolute_difference_as_percent_of_the_mean_size": 7.3, "mean_absolute_difference_in_changes_between_members_as_percent_of_their_mean_size": 8.2}, "LDA against r²SCAN": {"on_each_member's_sign": {"agree": 3, "disagree": 0}, "on_each_pair's_order": {"agree": 3, "disagree": 0}, "mean_difference": -27.3, "mean_absolute_difference_as_percent_of_the_mean_size": 8.1, "mean_absolute_difference_in_changes_between_members_as_percent_of_their_mean_size": 8.7}}}]}